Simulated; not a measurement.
{"formula": "TlLa5S8", "space_group": "I-4", "property": "band gap under pressure", "method": {"name": "r²SCAN, from cells of slightly less and more volume with the shape and atoms relaxed, at 0 K", "program": "dft", "known_error": "In our tests of r²SCAN on nine mostly stiff crystals without moments, the gap's dE/d ln V was on average 1.0 eV from the measured one and its dE/dP 7 meV per GPa, though a soft crystal's error per GPa can be many times that."}, "notes": ["The slopes leave out spin–orbit coupling, which can change them.", "The remaining notes are on the crystal's structure and ground state.", "The gap in r²SCAN is typically 20 to 30% too narrow, by our tests."], "values": {"gap_slope_with_pressure_meV_per_GPa": -61.6, "gap_slope_with_log_volume_eV": 4.11, "least_direct_gap_slope_with_log_volume_eV": 2.82, "hydrostatic_bulk_modulus_GPa": 66.7}, "structure": {"cell": {"a": 8.886, "c": 8.743}, "sites": [["Tl", "2a", 0, 0, 0], ["La", "2c", 0, 0.5, 0.25], ["La", "8g", 0.1346, 0.2525, 0.6299], ["S", "8g", 0.0741, 0.1842, 0.3136], ["S", "8g", 0.0777, 0.3373, 0.9476]], "relaxed_in": "r²SCAN", "starting_structure": "a calculated one from the Materials Project"}, "ground_state": {"method": "r²SCAN", "program": "dft", "energy_above_hull_meV_per_atom": 10, "band_gap_eV": 1.71, "band_gap_with_spin_orbit_eV": 1.7, "magnetic_order": "none"}, "notes_on_the_results": {"notes": ["With 2% less and more volume (steps of 0.02 in ln V), and the shape and atoms relaxed, the pressure changes by +1.41 and −1.26 GPa, which is a bulk modulus of 66.7 GPa. Each 1% of volume changes a by 0.36% and c by 0.28%.", "The r²SCAN gap changes by −83 meV when squeezed and by +82 meV when stretched, so dE/d ln V is 4.11 eV and dE/dP is −61.6 meV per GPa.", "The least direct gap changes by −57 meV when squeezed and by +56 meV when stretched, so its dE/d ln V is 2.82 eV and its dE/dP is −42.3 meV per GPa."]}, "run_times": {"this_property": ["r²SCAN relaxation in a fixed cell, 5 runs (14 atoms, 108 k-points): from 16 s to 29 s (both of those: 1 step) on 16 vCPUs (Intel Xeon), summing to 1.9 min.", "r²SCAN single point with band energies, 3 runs (14 atoms, 3×3×3 k-mesh, bands at 15 k-points): 17 to 24 s each on 4 vCPUs (Intel Xeon), summing to 65 s.", "Together these used 34 vCPU-minutes."]}}